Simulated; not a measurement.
{"formula": "CeBr3Cl", "space_group": "C2/m", "property": "lattice thermal conductivity", "of": {"temperature_K": 600}, "method": {"name": "the phonons' Boltzmann equation by relaxation times, with three-phonon and isotope scattering, and wave-like tunnelling between branches, on forces from r²SCAN+rVV10", "program": "The DFT code and phono3py 4.13, with our own scripts for the force constants", "known_error": "In our tests near 300 K, some in PBEsol, crystals that were too anharmonic for this method or had imaginary modes came out at 0.3 to 4 times the measured value."}, "notes": ["Br and Cl are ordered here on sites with like surroundings, over which a real sample may mix them at random. The conductivity is the ordered model's. Scattering by disorder is left out, so the disordered alloy's may be several times lower, above all where it mixes unlike masses.", "An element's sites are numbered in the order in which the structure lists them.", "Wavevectors q are in the reciprocal axes of the conventional cell."], "caution": "Some of these results are doubtful; see the notes after them.", "values": {"conductivity_W_per_m_K": null}, "structure": {"cell": {"a": 10.827, "b": 8.85, "c": 6.864, "beta": 97.58}, "sites": [["Ce", "4i", 0.1928, 0, 0.4427], ["Br", "4i", 0.3304, 0, 0.1497], ["Br", "8j", 0.1312, 0.3071, 0.3213], ["Cl", "4i", 0.0569, 0, 0.7448]], "relaxed_in": "r²SCAN+rVV10", "starting_structure": "a calculated one, made by putting other elements into a structure from the Materials Project or the Crystallography Open Database and relaxing it with the learned potential PET-OMat"}, "ground_state": {"method": "r²SCAN+rVV10", "program": "dft", "energy_above_hull_meV_per_atom": 39, "magnetic_order": "none"}, "notes_on_the_results": {"notes": ["The conductivity isn't settled, since the fitted force constants give imaginary phonons, among them one of 10i cm⁻¹ at q = (0, 0, 1/6) (in the Brillouin zone of C2/m), with 78% of its kinetic energy on Br (48% on Br2 and 29% on Br1) and 18% on Ce, which may be the fit's error or a real instability.", "With the imaginary modes simply left out, phono3py gives 0.34 W/(m K) at 600 K, as a mean over directions, with principal values from 0.16 to 0.59. That is by relaxation times and tunnelling, and without four-phonon scattering. It may be far off, and counts as no value. In our test in DFT, five real crystals with modes of up to 110i cm⁻¹ came out at 0.3 to 1.9 times their measured conductivities.", "Its harmonic spectrum, by frozen waves, leaves it unsettled whether any mode is imaginary. The lowest came out at 7i cm⁻¹ at q = (0, 0, 1/4).", "The remaining notes are on the crystal's structure and ground state.", "At its size, the gap in r²SCAN+rVV10 is typically 20 to 40% too narrow, by our tests, and can be under half the real one."]}, "run_times": {"this_property": ["Drawing of randomly displaced supercells: 2 s on 4 vCPUs (AMD EPYC).", "r²SCAN+rVV10 single point, 134 runs: from 6 s (40 atoms, 4 k-points) to 55 s (50 atoms, 12 k-points) on 16 vCPUs, summing to 39 min.", "r²SCAN+rVV10 single point, 12 runs (30 atoms, 6 k-points): 34 to 41 s each on 4 vCPUs (AMD EPYC), summing to 7.3 min.", "r²SCAN DFPT permittivity and Born charges with their ground state (10 atoms, 75 k-points, 144-point k-mesh for the field's response in a reduced basis, 600-point k-mesh for the sum of the electric susceptibility): 1.7 min on 16 vCPUs (AMD EPYC).", "phono3py, harmonic phonons, after a fit of force constants to given forces (10 atoms, 882 q-points): 57 s on 16 vCPUs (AMD EPYC).", "phono3py, phonon Boltzmann transport by relaxation times with three-phonon scattering, after a fit of force constants to given forces (10 atoms, 882 q-points): 3.2 min on 16 vCPUs (AMD EPYC).", "Together these used 12 vCPU-hours."]}}